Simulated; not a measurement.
{"formula": "FePt2Cd", "space_group": "P4/mmm", "property": "relaxed structure and formation energy", "method": {"name": "r²SCAN", "program": "our DFT code", "known_error": "On magnetic metals in our tests, it missed measured formation enthalpies by 0.08 eV per atom and volumes by 2% on average. Its competing phases and elements may have used any of our builds. Put on one zero, their energies agreed within 0.13 meV per atom in nine of ten, but about one magnetic run in fifty ended in another state."}, "notes": ["A learned potential took the relaxation's first steps, and DFT finished it. No distortion of lower symmetry was looked for, except any that an order of spins or orbitals brings, so the crystal may be unstable against one.", "The values with spin–orbit coupling rest on a further run, with no atom moved and the spins started along c. All the others leave it out. In our tests on six compounds, our DFT code and VASP differed by 0.01 eV per atom on average in the coupling's effect on the formation energy.", "The hull is built from a list of measured and predicted phases of these elements, in the same method. Most of those were relaxed by a learned potential and then loosely by DFT, which in a few left the potential's cell as it was.", "In our tests the cohesive energies of 22 transition metals missed by 0.4 eV per atom on average, and a compound carries its elements' errors in proportion.", "The states at the Fermi level are averaged over about 0.1 eV.", "The formation energy is relative to ferromagnetic bcc Fe, fcc Pt and hcp Cd.", "Our list of phases has no other structure of this formula, so none was compared.", "r²SCAN puts the magnetic metals Cr, Fe and Co too low in energy beside many of their compounds, so one that has been made can seem unstable, most of all where that element is among its competing phases. In our tests, the formation energies of CoSb, Co₂P, Zr₂Co, HfCo₂, FeGe, FeSi and Cr₃Si lay about 0.1 to 0.2 eV per atom above measured ones, but those of Pt's alloys with Cr or Fe (CrPt₃, FePt, FePt₃ and Fe₃Pt) lay about as far below.", "r²SCAN can give a metal moments that are too large, or that the real one lacks, and can choose the wrong order."], "values": {"formation_energy_eV_per_atom": -0.377, "energy_above_hull_meV_per_atom": 0, "cohesive_energy_eV_per_atom": 4.65, "band_gap_eV": 0.0, "states_at_fermi_level_per_eV_per_atom": 0.28, "unenhanced_sommerfeld_coefficient_mJ_per_K2_per_mol_of_atoms": 0.67, "density_g_per_cm3": 14.93, "volume_Å3_per_atom": 15.52, "magnetic_order": "antiferromagnetic", "kind_of_order_is_decided_in_this_method": true, "net_moment_μB_per_formula_unit": 0.0, "formation_energy_with_spin_orbit_eV_per_atom": -0.352, "band_gap_with_spin_orbit_eV": 0.0, "states_at_fermi_level_with_spin_orbit_per_eV_per_atom": 0.27, "dimensions_of_bonding": 3, "is_polar": false, "nearest_neighbours_Å": {"Fe–Pt": 2.62, "Cd–Cd": 2.89}, "neighbours": {"Fe": "8 Pt at 2.62 Å and 4 Fe at 2.89 Å [cuboctahedron]", "Pt": "4 Fe at 2.62 Å, 4 Pt at 2.89 Å and 4 Cd at 2.91 Å", "Cd": "4 Cd at 2.89 Å and 8 Pt at 2.91 Å [cuboctahedron]"}, "shortest_distances_of_other_pairs_Å": {"Fe–Cd": 3.71}, "lowest_mixture_of_other_formulas": [{"formula": "PtCd", "space_group": "P4/mmm", "share_of_atoms": 0.5, "formation_energy_eV_per_atom": -0.403, "structure_is_from": "the Materials Project"}, {"formula": "FePt", "space_group": "P4/mmm", "share_of_atoms": 0.5, "formation_energy_eV_per_atom": -0.341, "structure_is_from": "the Materials Project"}], "energy_above_that_mixture_meV_per_atom": -5}, "structure": {"cell": {"a": 2.893, "c": 7.418}, "sites": [["Fe", "1a", 0, 0, 0], ["Pt", "2h", 0.5, 0.5, 0.2211], ["Cd", "1b", 0, 0, 0.5]], "relaxed_in": "r²SCAN", "before_relaxation": {"source": "a calculated one from the Alexandria database", "space_group": "P4/mmm", "cell": {"a": 2.891, "c": 7.557}, "sites": [["Fe", "1a", 0, 0, 0], ["Pt", "2h", 0.5, 0.5, 0.223], ["Cd", "1b", 0, 0, 0.5]]}}, "notes_on_the_results": {"notes": ["It has no gap, as the valence and conduction bands overlap, by at least 0.46 eV.", "With spin–orbit coupling it has no gap, as the valence and conduction bands overlap by at least 0.17 eV. Without it there is none, as they overlap by at least 0.46 eV. The two overlaps come from different k-points, so a change in them needn't all be the coupling's."]}, "run_times": {"relaxation_and_ground_state": ["The learned potential PET-OMat, first guess at the structure, which DFT may not use (4 atoms): 11 s on 4 vCPUs (AMD EPYC).", "Our DFT code, r²SCAN single point, 12 runs: from 4 s (4 atoms, 726 k-points, light settings) to 18 s (8 atoms, 384 k-points, spin-polarised, light settings) on 4 vCPUs (Intel Xeon), summing to 1.9 min.", "Our DFT code, r²SCAN single point, 3 runs (spin-polarised): from 7 s (16 atoms, 250 k-points, light settings) to 57 s (8 atoms, 1,728 k-points) on 16 vCPUs, summing to 87 s.", "Our DFT code, r²SCAN relaxation (4 atoms, 588 k-points, spin-polarised, 6 steps): 48 s on 4 vCPUs (Intel Xeon).", "Our DFT code, r²SCAN relaxation, 4 runs (spin-polarised): from 6 s (8 atoms, 400 k-points, 5 steps) to 15 s (4 atoms, 3,456 k-points, 4 steps) on 16 vCPUs (AMD EPYC), summing to 42 s.", "Our DFT code, r²SCAN single point with band energies, 3 runs (8 atoms, 1,728 k-points, spin-polarised): from 11 s (bands at 31 k-points) to 60 s (bands at 544 k-points) on 16 vCPUs, summing to 84 s.", "Our DFT code, r²SCAN single point with density of states (8 atoms, 147 k-points, 1,176-point k-mesh for the density of states, spin-polarised): 13 s on 16 vCPUs (Intel Xeon).", "Our DFT code, r²SCAN+SOC single point with density of states (8 atoms, 147 k-points, 1,176-point k-mesh for the density of states): 13 s on 16 vCPUs (AMD EPYC).", "Our DFT code, r²SCAN+SOC single point with band energies (8 atoms, 147 k-points, bands at 11 k-points): 32 s on 4 vCPUs (Intel Xeon).", "Together these used 77 vCPU-minutes."]}}